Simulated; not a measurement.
{"formula": "RaCoIO6", "space_group": "P312", "property": "band gap", "method": {"name": "HSE06, without phonons or spin–orbit coupling, but for the values that name the coupling", "program": "dft", "known_error": "In our tests on eight compounds of Cr, Fe, Co or Ni without moments, HSE06's gap was always wider than the measured one, by 0.5 to 2.3 eV, about as much as it lay above plain r²SCAN's."}, "notes": ["If this gap lies between the filled and the empty d levels of Co, HSE06 may overstate it, since in pyrite it sets such levels over 1 eV farther apart than GW does (Zhang and Jiang, 2021, Front. Chem. 9, 747972).", "HSE06's band edges were sought on its k-mesh, at points where the ground state's bands lie at or near their edges, and where its own levels pointed to a narrower gap. So a place that symmetry doesn't fix is usually taken from those bands, and is only rough.", "The change that spin–orbit coupling makes to the gap is from HSE06 made self-consistent with it.", "Coordinates of k are in the reciprocal axes of the conventional cell.", "The remaining notes are on the crystal's structure and ground state.", "Nearly all the compounds of Ra from which the hull is built are copies of like elements' compounds, so a missing competing phase is likelier than usual."], "values": {"band_gap_eV": 3.96, "gap_type": "indirect", "valence_top_at": "K", "conduction_bottom_at": "Γ", "least_direct_gap_eV": 4.18, "least_direct_gap_at": "near k = (0.33, 0.33, 0.04)", "band_gap_with_spin_orbit_eV": 3.92, "least_direct_gap_with_spin_orbit_eV": 4.12}, "structure": {"cell": {"a": 5.054, "c": 6.049}, "sites": [["Ra", "1a", 0, 0, 0], ["Co", "1d", "1/3", "2/3", 0.5], ["I", "1f", "2/3", "1/3", 0.5], ["O", "6l", 0.3817, 0.002, 0.6765]], "relaxed_in": "r²SCAN", "starting_structure": "a guess, made by putting other elements into another crystal's structure, with its cell estimated from like compounds, by learned potentials and a fit to DFT's volumes"}, "ground_state": {"method": "r²SCAN", "program": "dft", "energy_above_hull_meV_per_atom": 0, "band_gap_eV": 2.06, "band_gap_with_spin_orbit_eV": 2.02, "magnetic_order": "none"}, "run_times": {"this_property": ["HSE06 single point with band energies, 2 runs (9 atoms): 23 s (48 k-points, bands at 2 k-points) and 42 s (81 k-points, bands at 4 k-points) on 16 vCPUs (Intel Xeon).", "HSE06+SOC single point with band energies (9 atoms, 48 k-points, bands at 2 k-points): 3.9 min on 32 vCPUs (Intel Xeon).", "Together these used 2.4 vCPU-hours."]}}